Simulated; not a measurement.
{"formula": "CoPdO2", "space_group": "R-3m", "property": "relaxed structure and formation energy", "method": {"name": "r²SCAN+U (U = 2.3 eV on Co)", "program": "dft", "known_error": "On oxides and halides with a U in our tests, it missed measured formation enthalpies by 0.03 eV per atom and volumes by 1% on average."}, "notes": ["A learned potential took the relaxation's first steps, and DFT finished it. No distortion of lower symmetry was looked for, except any that an order of spins or orbitals brings, so the crystal may be unstable against one.", "The hull is built from a list of measured and predicted phases of these elements, in the same method. Most of those were relaxed by a learned potential and then loosely by DFT, which in a few left the potential's cell as it was.", "The energies of the metals with a U, and of O₂, F₂ and Cl₂, each have a shift that is fitted to measured formation enthalpies.", "The states at the Fermi level are averaged over about 0.1 eV.", "Our list of phases has no other structure of this formula, so none was compared."], "caution": "Some of these results are doubtful; see the notes after them.", "structure": {"cell": {"a": 2.829, "c": 17.763}, "sites": [["Co", "3a", 0, 0, 0], ["Pd", "3b", 0, 0, 0.5], ["O", "6c", 0, 0, 0.3877]], "relaxed_in": "r²SCAN+U (U = 2.3 eV on Co)", "before_relaxation": {"source": "a calculated one from the Materials Project", "space_group": "R-3m", "cell": {"a": 2.863, "c": 17.873}, "sites": [["Co", "3a", 0, 0, 0], ["Pd", "3b", 0, 0, 0.5], ["O", "6c", 0, 0, 0.3875]]}}, "values": {"formation_energy_eV_per_atom": -1.0, "energy_above_hull_meV_per_atom": 0, "band_gap_eV": 0.0, "states_at_fermi_level_per_eV_per_atom": 0.12, "unenhanced_sommerfeld_coefficient_mJ_per_K2_per_mol_of_atoms": 0.28, "density_g_per_cm3": 7.99, "volume_Å3_per_atom": 10.26, "magnetic_order": "none", "list_of_orders": [{"order": "no moments", "energy_meV_per_magnetic_atom": 0}, {"order": "spins opposed in 2/3 of the Co–Co pairs at 2.83 Å and 1/3 at 6.14 Å (2.0 μB on Co)", "energy_meV_per_magnetic_atom": 814}, {"order": "spins opposed in 2/3 of the Co–Co pairs at 2.83 Å and 2/3 at 6.14 Å (2.0 μB on Co)", "energy_meV_per_magnetic_atom": 833}, {"order": "parallel spins (2.8 μB on Co)", "energy_meV_per_magnetic_atom": 1265}], "dimensions_of_bonding": 3, "is_polar": false, "nearest_neighbours_Å": {"Co–O": 1.9, "Pd–O": 1.99}, "neighbours": {"Co": "6 O at 1.90 Å [CoO₆ octahedron, angles 84 to 96°]", "Pd": "2 O at 1.99 Å (180° apart) and 6 Pd at 2.83 Å", "O": "3 Co at 1.90 Å and 1 Pd at 1.99 Å"}, "shortest_distances_of_other_pairs_Å": {"Co–Co": 2.83, "Co–Pd": 3.38}, "lowest_mixture_of_other_formulas": [{"formula": "Co3O4", "space_group": "Fd-3m", "share_of_atoms": 0.583, "formation_energy_eV_per_atom": -1.309, "structure_is_from": "the Materials Project"}, {"formula": "PdO", "space_group": "P4_2/mmc", "share_of_atoms": 0.333, "formation_energy_eV_per_atom": -0.66, "structure_is_from": "the Materials Project"}, {"formula": "Pd", "share_of_atoms": 0.083}], "energy_above_that_mixture_meV_per_atom": -16}, "measured": ["Measurements find no magnetic order, by magnetic susceptibility and heat capacity, on aligned single crystals (Takatsu et al., arXiv:1307.6503, 2013).", "The measured highest infrared-active phonon that isn't an LO mode is 730 cm⁻¹, by polarised infrared reflectance, on a single crystal (Seo et al., arXiv:2304.04432, 2023).", "The measured resistivity is 1070 μΩ cm, along c, at 300 K, on a single crystal (quoted by Mackenzie, arXiv:1612.04948, 2016).", "The measured resistivity is 3.05 μΩ cm, in the basal plane, at room temperature, by multi-contact electrical measurement, on single crystals (Nandi et al., arXiv:1804.01896, 2018).", "The measured plasma energy is 0.285 eV, along c, at room temperature, from a fit to reflectance spectra, on a single crystal (Macis et al., arXiv:2503.02591, 2025).", "The measured plasma energy is 4.13 eV, in the basal plane, at 295 K, from the optical conductivity, on a single crystal (Homes et al., arXiv:1811.01026, 2018).", "The measured Sommerfeld coefficient is 1.28 mJ/K² per mole of formula units (quoted by Takatsu et al., arXiv:0903.5206, 2009).", "Measured: Sommerfeld coefficient 0.32 mJ/(K² mol of atoms).", "Measured: band gap 0 eV (delafossite, metallic, no gap)."], "notes_on_the_results": {"notes": ["The formation energy is relative to Co's fitted energy, fcc Pd (ferromagnetic in r²SCAN+U, unlike the real metal; the moments lower it by about 10 meV per atom) and O₂'s fitted energy.", "The relaxed crystal is itself among the listed phases, one from the Materials Project, and the Materials Project or the COD lists a sample in its space group.", "This is the lowest state found from 12 collinear starts. The list's distances and energies, per Co, are from rougher runs with fewer k-points, on the structure relaxed from parallel spins. With the two compared states relaxed and with the full k-points, this state lies 819 meV per Co below parallel spins. The list leaves out further states, from +1276 up.", "Occupations of the d shells' natural orbitals, out of 1 for each spin, with U = 2.3 eV on Co: Co, 0.99 × 3, 0.34 × 2 in both spins.", "A run that starts from free atoms' orbitals, with high parallel spins, ends instead in another metallic state with moments of 1.9 μB. Before DFT's relaxation, which may have begun from a structure that a learned potential had relaxed, that lies 196 meV per atom above the lowest state that a search of the orbitals finds.", "The crystal comes out as a metal with its U, which suits insulators: a U favours moments, and an order of charges or orbitals that would open a gap can be missed."]}, "run_times": {"relaxation_and_ground_state": ["r²SCAN+U single point, 26 runs: from 5 s (4 atoms, 256 k-points, spin-polarised) to 11 min (8 atoms, 361 k-points, spin-polarised, light settings) on 4 vCPUs (AMD EPYC), summing to 27 min.", "r²SCAN+U search for the lowest filling of the orbitals, 2 runs (4 atoms, 50 k-points, spin-polarised, light settings): 16 to 39 s each on 4 vCPUs (AMD EPYC).", "r²SCAN+U relaxation, 14 runs: from 26 s (4 atoms, 1,323 k-points, spin-polarised, 4 steps) to 12 min (8 atoms, 560 k-points, spin-polarised, 16 steps) on 16 vCPUs, summing to 65 min.", "r²SCAN+U relaxation, with its SCF unconverged, 3 runs (8 atoms, spin-polarised): from 45 s (560 k-points) to 60 s (675 k-points) on 16 vCPUs, summing to 2.7 min.", "r²SCAN+U single point with band energies (4 atoms, 5,776 k-points, bands at 582 k-points): 19 s on 4 vCPUs (AMD EPYC).", "Together these used 20 vCPU-hours."]}}